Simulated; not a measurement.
{"formula": "Na3Tl3CoF8", "space_group": "R-3m", "property": "effective masses", "method": {"name": "r²SCAN+U without spin–orbit coupling or phonons, as the bare bands' conductivity masses, averaged over each edge's carriers at 300 K", "program": "The DFT code and BoltzTraP2 26.3.1"}, "notes": ["A carrier's mass is the harmonic mean over directions.", "The distance to the next band is the least at one k-point, among the states within 0.1 eV of the edge.", "A density-of-states mass is that of one band with both spins which would hold as many carriers.", "Spin–orbit coupling on its heavy atoms can change the masses markedly.", "The moments are held in their order, which a real crystal may have lost at 300 K. Another order, even of nearly the same energy, can halve or double a heavy mass.", "These masses can depend strongly on the U, and with the same U two codes differed by a quarter in one of our tests. Real carriers in such a crystal may hop as small polarons, which are left out.", "Coordinates of k are in the reciprocal axes of the conventional cell.", "The remaining notes are on the crystal's structure and ground state.", "In our tests on five chlorides and bromides, the gap in r²SCAN with a U was up to 1.5 eV too narrow. We have tested no fluoride, whose gap may be several eV too narrow.", "With spin–orbit coupling a gap in r²SCAN+U is usually too narrow, so it needn't be nearer the real one than the gap without.", "r²SCAN+U can choose the wrong magnetic order, or give one to a crystal that really has none."], "caution": "Some of these results are doubtful; see the notes after them.", "values": {"electron_mass_mₑ": 0.4, "electron_masses_by_direction_mₑ": {"in the ab plane": 0.28, "along c": 3.2}, "electron_density_of_states_mass_mₑ": 0.55, "effective_density_of_conduction_states_at_300_K_per_cm3": 1e+19, "conduction_bottom_at": "Γ", "distance_to_the_next_conduction_band_of_its_spin_eV": 1.12, "distance_to_the_conduction_bottom_of_the_other_spin_eV": 0.01, "hole_mass_mₑ": 19, "hole_masses_by_direction_mₑ": {"in the ab plane": 28, "along c": 12}, "hole_density_of_states_mass_mₑ": 13, "effective_density_of_valence_states_at_300_K_per_cm3": 1.2e+21, "valence_top_at": "zone-boundary point k = (0.5, 0, 0.5)", "distance_to_the_next_valence_band_of_its_spin_eV": 0.0, "distance_to_the_valence_top_of_the_other_spin_eV": 0.74}, "structure": {"cell": {"a": 6.77, "c": 18.831}, "sites": [["Na", "9d", 0.5, 0, 0.5], ["Tl", "9e", 0.5, 0, 0], ["Co", "3b", 0, 0, 0.5], ["F", "6c", 0, 0, 0.2309], ["F", "18h", 0.1484, 0.8516, 0.5595]], "relaxed_in": "r²SCAN+U (U = 2.3 eV on Co)", "starting_structure": "a calculated one from the Alexandria database"}, "ground_state": {"method": "r²SCAN+U", "program": "dft", "energy_above_hull_meV_per_atom": 55, "magnetic_order": "ferromagnetic", "kind_of_order_is_decided_in_this_method": false}, "notes_on_the_results": {"notes": ["The remaining notes are on the crystal's structure and ground state.", "The magnetic order is undecided, since the lowest states are too close to rank with confidence."], "on_the_method": {"known_error": "We have no test on magnets or on bands as narrow as its holes', whose masses depend strongly on the functional and the U, and whose real carriers often hop as small polarons."}}, "run_times": {"this_property": ["r²SCAN+U single point with band energies, 6 runs (15 atoms, 200 k-points, spin-polarised): from 19 s (bands at 32 k-points) to 65 s (bands at 320 k-points) on 16 vCPUs (Intel Xeon), summing to 3.2 min.", "BoltzTraP2, band interpolation and Boltzmann transport (15 atoms, 4 bands, 287 irreducible k-points): 13 s on 4 vCPUs (AMD EPYC).", "Together these used 52 vCPU-minutes."]}}